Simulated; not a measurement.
{"material": "Be on InGaP₂(001)", "family": "semiconductors under one contact", "design": {"semiconductor": "InGaP2", "face": "(001)", "contact": "Be"}, "name": "Be on InGaP₂(001)", "semiconductor": "InGaP2", "semiconductor_face": "(001)", "contact": "Be", "contact_structure": "hcp", "contact_space_group": "P6_3/mmc", "spin": "none, so any magnetic order is left out", "terminating_element": null, "segregated_element": null, "method": "Periodic cells of alternating semiconductor and contact, each with two interfaces and its own orientation of the contact, which takes the strain. The learned potential PET-MAD chose each cell's endings and arrangement. Our DFT code then relaxed all but the semiconductor's middle in r²SCAN (PAW, 480 eV). A barrier joins r²SCAN's Fermi level to the bulk's HSE06 band edges through the electrostatic potential in that middle, with spin–orbit coupling in the valence edge. It and the interface energy are means of the cell's two interfaces. The interface energy is against the bulk semiconductor and the strained contact, whose strain energy is the learned potential's, at the chemical potentials given, which are in the middle of any range that is left free, and against the pure element for any added atoms. That with no reservoir has each cell at the potentials that favour it least, of those that the two crystals allow with the difference between the two mixed elements held as given. A relaxation has settled once its forces are under 0.12 eV/Å and the next step promises under 0.03 eV, or once they are under 0.35 eV/Å and two steps have gained under 0.03 eV.", "check_against_measurements": {"summary": "The calculated electron barriers were compared with 84 published values, for cleanly laid metals and a few silicides on 16 semiconductors, and their difference between two semiconductors under one contact was 0.42 eV off (root mean square), or 0.38 eV without two partly finished cases. Diamond, SiC, GaN and ZnO were then set aside, as their barriers had been 0.6 to 1.2 eV off in separate checks of changing the contact, and on the other eleven it was 0.30 eV off, against 0.58 eV for predicting none, with barriers that were 0.16 eV too low on average, and nearly 0.4 eV on ZnS, ZnTe and CdTe. The difference between two contacts on one III–V crystal was worse than predicting none, and so was that between two nitrides or other such compounds on Si or Ge. On Ge, counting a later comparison, six of the seven contacts that were calculated under 0.35 eV measure 0.49 to 0.60. The ordered alloys, InAs, GaSb, AlSb, AlP, BP, BAs, BeTe, CdSe, the polar faces of CdS, compound contacts on any of these but Si and Ge, hole barriers, interface energies and the effect of changing the face are unchecked.", "properties": {"electron barrier": {"bar": "missed, with an error in a change of 0.42 eV, against a bar of 0.40 and 1.50 for predicting no change, once two partly finished cases are counted", "least_change_taken_as_resolved": "0.45 eV"}}, "failed": {"a barrier's change between two contacts on one III–V crystal": "an error in a change of 0.22 eV, against a bar of 0.40 and 0.17 for predicting no change", "a barrier's change between two nitrides or other such compounds on Si or Ge": "an error in a change of 0.36 eV, against a bar of 0.40 and 0.26 for predicting no change"}}, "notes": ["every interface is clean and at 0 K; the search lets the outer 3 to 4 Å of each crystal mix, which for a reactive metal can take up most or all of the contact, as that may be only 11 Å thick", "the search is short and can miss the lowest arrangement, and the barriers have no image lowering or band bending", "the k-mesh is shifted to leave out the zone's centre, so states at a band's very edge aren't sampled; a negative barrier means that the Fermi level lies in the band, and its size is rough", "VASP supplied the band edges' small steps from the k-mesh to the true extrema, and the spin–orbit shift", "the two mixed elements' chemical potentials differ as the energies of formation of InP and GaP do, or as nearly as the contact allows", "InGaP₂ is an ordered crystal, which stands for the alloy with equal parts"], "caution": "Some of these results are doubtful; see the notes after them.", "electron_barrier_eV": 0.59, "hole_barrier_eV": 1.15, "hse06_band_gap_eV": 1.73, "interface_energy_J_per_m2": 1.41, "interface_energy_with_no_reservoir_J_per_m2": 1.59, "values_are": "means over the cells", "cells_without_a_result": 0, "barrier_standard_error_eV": 0.08, "barrier_standard_error_is": "from the 0.14 eV by which such a contact's cells usually scatter", "chemical_potentials_against_the_elements_eV": {"In": -0.35, "Ga": -0.64, "P": -0.35, "Be": 0.0}, "cells": [{"contact_face": "(10-11)", "contact_strains_percent": [1.0, -1.6], "area_angstrom2": 64.1, "formula": "Be112Ga16In16P36", "electron_barrier_eV": 0.56, "hole_barrier_eV": 1.18, "interface_energy_J_per_m2": 1.53, "k_mesh": [4, 4, 1], "largest_force_eV_per_angstrom": 0.063, "relaxation_settled": true, "thickest_mixed_layer_angstrom": 0.0, "contact_atoms": 112, "contact_atoms_over_3.6_angstrom_from_the_semiconductors": 75, "structure_from_the_learned_potential": {"lattice_angstrom": [[-8.004, 0.0, 0.0], [-4.002, -8.004, 0.0], [2.635, 1.993, 38.277]], "species": ["Be", "Be", "Be", "Be", "Be", "Be", "Be", "Be", "Be", "Be", "Be", "Be", "Be", "Be", "Be", "Be", "Be", "Be", "Be", "Be", "Be", "Be", "Be", "Be", "Be", "Be", "Be", "Be", "P", "P", "P", "P", "In", "In", "In", "In", "P", "P", "P", "P", "Ga", "Ga", "Ga", "Ga", "P", "P", "P", "P", "In", "In", "In", "In", "P", "P", "P", "P", "Ga", "Ga", "Ga", "Ga", "P", "P", "P", "P", "In", "In", "In", "In", "P", "P", "P", "P", "Ga", "Ga", "Ga", "Ga", "P", "P", "P", "P", "In", "In", "In", "In", "P", "P", "P", "P", "Ga", "Ga", "Ga", "Ga", "P", "P", "P", "P", "Be", "Be", "Be", "Be", "Be", "Be", "Be", "Be", "Be", "Be", "Be", "Be", "Be", "Be", "Be", "Be", "Be", "Be", "Be", "Be", "Be", "Be", "Be", "Be", "Be", "Be", "Be", "Be", "Be", "Be", "Be", "Be", "Be", "Be", "Be", "Be", "Be", "Be", "Be", "Be", "Be", "Be", "Be", "Be", "Be", "Be", "Be", "Be", "Be", "Be", "Be", "Be", "Be", "Be", "Be", "Be", "Be", "Be", "Be", "Be", "Be", "Be", "Be", "Be", "Be", "Be", "Be", "Be", "Be", "Be", "Be", "Be", "Be", "Be", "Be", "Be", "Be", "Be", "Be", "Be", "Be", "Be", "Be", "Be"], "cartesian_positions_angstrom": [[-4.093, -2.292, -15.013], [-8.094, -5.709, -15.012], [-8.08, -1.119, -15.003], [-4.079, -6.883, -15.005], [-8.076, -3.444, -15.004], [-4.074, -4.557, -15.004], [-8.076, -8.002, -14.969], [-5.926, -8.003, -14.753], [-9.93, -4.565, -14.756], [-5.928, -3.437, -14.755], [-5.923, -5.738, -14.701], [-1.921, -2.265, -14.701], [-5.922, -1.156, -14.663], [-9.924, -6.847, -14.662], [-7.153, -4.567, -13.306], [-3.151, -3.434, -13.308], [-3.168, -5.681, -13.267], [-7.17, -2.319, -13.265], [-3.162, -1.145, -13.257], [-7.164, -6.854, -13.257], [-11.122, -8.002, -13.21], [-4.984, -4.652, -13.046], [-8.985, -3.351, -13.045], [-0.971, -1.131, -13.012], [-4.971, -6.871, -13.013], [-9.005, -5.642, -12.978], [-5.001, -2.358, -12.974], [-8.971, -8.003, -12.958], [-6.17, -8.0, -11.613], [-10.173, -4.287, -11.603], [-6.168, -3.714, -11.601], [-6.189, -0.003, -11.292], [-1.942, -2.123, -10.015], [-5.941, -5.871, -10.012], [-9.999, -6.074, -9.762], [-6.003, -1.928, -9.753], [-3.922, -2.018, -8.364], [-7.924, -5.975, -8.364], [-4.035, -5.975, -8.312], [-8.045, -2.018, -8.31], [-8.005, -4.009, -7.003], [-4.001, -3.984, -7.004], [-7.969, -7.998, -7.052], [-0.024, 0.006, -7.015], [-2.0, -4.012, -5.716], [-6.002, -3.994, -5.718], [-5.989, -0.0, -5.758], [-6.007, -8.004, -5.716], [-10.005, -6.003, -4.164], [-6.003, -6.003, -4.164], [-6.003, -2.001, -4.164], [-2.001, -2.001, -4.164], [-8.004, -6.003, -2.616], [-4.002, -6.003, -2.616], [-4.002, -2.001, -2.616], [-8.004, -2.001, -2.616], [-8.004, -4.002, -1.308], [-4.002, -4.002, -1.308], [-8.004, -8.004, -1.308], [0.0, 0.0, -1.308], [-2.001, -4.002, 0.0], [-6.003, -4.002, 0.0], [-6.003, 0.0, 0.0], [-6.003, -8.004, 0.0], [-10.005, -6.003, 1.549], [-6.003, -6.003, 1.549], [-6.003, -2.001, 1.549], [-2.001, -2.001, 1.549], [-8.004, -6.003, 3.098], [-4.002, -6.003, 3.098], [-4.002, -2.001, 3.098], [-8.004, -2.001, 3.098], [-8.004, -4.002, 4.406], [-4.002, -4.002, 4.406], [-8.004, -8.004, 4.406], [0.0, 0.0, 4.406], [-2.001, -4.025, 5.734], [-6.002, -3.991, 5.702], [-6.002, 0.012, 5.736], [-6.002, -8.023, 5.703], [-6.002, -6.005, 7.201], [-2.014, -2.009, 7.252], [-6.012, -2.002, 7.257], [-9.992, -6.007, 7.319], [-4.059, -6.014, 8.802], [-8.019, -2.076, 8.821], [-4.012, -1.954, 8.827], [-7.928, -6.016, 8.839], [-7.981, -0.058, 10.038], [-3.967, -3.972, 10.05], [-7.954, -4.052, 10.176], [-7.957, -7.979, 10.178], [-10.056, -7.688, 11.374], [-10.041, -4.363, 11.393], [-5.898, -3.789, 11.528], [-1.898, -0.224, 11.528], [-10.872, -6.019, 12.684], [-7.006, -2.594, 12.983], [-3.007, -1.404, 12.992], [-6.996, -7.107, 13.001], [-6.992, -4.899, 13.007], [-3.001, -3.626, 13.065], [-7.006, -0.368, 13.072], [-4.856, -2.577, 13.195], [-4.857, -7.136, 13.193], [-0.857, -1.425, 13.197], [-4.854, -4.87, 13.197], [-4.881, -0.284, 13.212], [-8.88, -3.713, 13.214], [-8.764, -5.998, 13.288], [-6.059, -6.004, 14.673], [-2.053, -2.562, 14.687], [-6.054, -1.442, 14.687], [-10.052, -7.149, 14.689], [-10.053, -4.858, 14.691], [-6.064, -3.723, 14.736], [-2.064, -0.28, 14.737], [-3.885, -6.006, 14.919], [-3.919, -3.722, 14.976], [-7.922, -0.282, 14.977], [-7.906, -4.824, 14.996], [-7.904, -7.182, 15.0], [-7.899, -2.571, 15.006], [-3.897, -1.432, 15.008], [-5.141, -0.291, 16.417], [-5.144, -7.143, 16.406], [-9.149, -6.005, 16.392], [-5.147, -2.587, 16.411], [-1.145, -1.42, 16.412], [-5.143, -4.868, 16.406], [-9.143, -3.715, 16.418], [-2.984, -0.284, 16.726], [-10.985, -7.143, 16.697], [-6.974, -6.004, 16.718], [-2.978, -2.581, 16.713], [-6.98, -1.426, 16.714], [-2.98, -4.865, 16.698], [-6.986, -3.721, 16.724], [-4.219, -1.436, 18.115], [-0.215, -0.283, 18.126], [-8.219, -7.147, 18.126], [-4.217, -3.724, 18.126], [-8.221, -2.571, 18.115], [-4.217, -6.006, 18.112], [-8.219, -4.863, 18.127], [-2.055, -1.431, 18.433], [-6.059, -0.29, 18.425], [-6.059, -7.147, 18.431], [-2.057, -3.718, 18.426], [-6.057, -2.577, 18.432], [-10.061, -6.006, 18.419], [-6.059, -4.864, 18.43], [-3.293, -2.58, 19.835], [-7.295, -1.43, 19.834], [-3.293, -0.287, 19.837], [-3.292, -4.864, 19.832], [-7.295, -3.722, 19.837], [-11.296, -7.15, 19.832], [-7.293, -6.007, 19.851], [-9.135, -2.579, 20.136], [-5.133, -1.431, 20.136], [-1.132, -0.285, 20.15], [-9.134, -4.862, 20.144], [-5.134, -3.725, 20.15], [-9.134, -7.152, 20.144], [-5.134, -6.007, 20.139], [-2.371, -3.72, 21.548], [-6.372, -2.573, 21.538], [-2.369, -1.439, 21.538], [-10.368, -6.008, 21.543], [-6.371, -4.869, 21.568], [-6.373, -0.293, 21.548], [-6.371, -7.147, 21.568], [-8.205, -3.724, 21.857], [-4.209, -2.58, 21.846], [-8.21, -1.433, 21.846], [-8.21, -6.008, 21.863], [-4.206, -4.87, 21.851], [-4.203, -0.289, 21.857], [-4.207, -7.147, 21.85]]}, "structure_relaxed_in_r2scan": {"lattice_angstrom": [[-8.004, 0.0, 0.0], [-4.002, -8.004, 0.0], [2.63, 1.995, 38.242]], "species": ["Be", "Be", "Be", "Be", "Be", "Be", "Be", "Be", "Be", "Be", "Be", "Be", "Be", "Be", "Be", "Be", "Be", "Be", "Be", "Be", "Be", "Be", "Be", "Be", "Be", "Be", "Be", "Be", "P", "P", "P", "P", "In", "In", "In", "In", "P", "P", "P", "P", "Ga", "Ga", "Ga", "Ga", "P", "P", "P", "P", "In", "In", "In", "In", "P", "P", "P", "P", "Ga", "Ga", "Ga", "Ga", "P", "P", "P", "P", "In", "In", "In", "In", "P", "P", "P", "P", "Ga", "Ga", "Ga", "Ga", "P", "P", "P", "P", "In", "In", "In", "In", "P", "P", "P", "P", "Ga", "Ga", "Ga", "Ga", "P", "P", "P", "P", "Be", "Be", "Be", "Be", "Be", "Be", "Be", "Be", "Be", "Be", "Be", "Be", "Be", "Be", "Be", "Be", "Be", "Be", "Be", "Be", "Be", "Be", "Be", "Be", "Be", "Be", "Be", "Be", "Be", "Be", "Be", "Be", "Be", "Be", "Be", "Be", "Be", "Be", "Be", "Be", "Be", "Be", "Be", "Be", "Be", "Be", "Be", "Be", "Be", "Be", "Be", "Be", "Be", "Be", "Be", "Be", "Be", "Be", "Be", "Be", "Be", "Be", "Be", "Be", "Be", "Be", "Be", "Be", "Be", "Be", "Be", "Be", "Be", "Be", "Be", "Be", "Be", "Be", "Be", "Be", "Be", "Be", "Be", "Be"], "cartesian_positions_angstrom": [[-4.113, -2.308, -15.001], [-8.114, -5.698, -15.002], [-8.088, -1.11, -14.989], [-4.087, -6.892, -14.998], [-8.087, -3.447, -14.995], [-4.081, -4.56, -15.0], [-8.087, -8.012, -14.959], [-5.935, -8.004, -14.744], [-9.943, -4.557, -14.745], [-5.936, -3.45, -14.746], [-5.931, -5.743, -14.677], [-1.927, -2.259, -14.681], [-5.933, -1.158, -14.635], [-9.934, -6.856, -14.648], [-7.166, -4.562, -13.333], [-3.16, -3.433, -13.338], [-3.186, -5.685, -13.289], [-7.192, -2.322, -13.282], [-3.185, -1.14, -13.29], [-7.191, -6.857, -13.305], [-11.124, -8.006, -13.209], [-4.985, -4.656, -13.043], [-8.988, -3.345, -13.051], [-0.986, -1.126, -13.008], [-4.984, -6.88, -13.022], [-9.018, -5.64, -12.992], [-5.014, -2.368, -12.983], [-8.969, -8.008, -12.962], [-6.214, -7.994, -11.634], [-10.203, -4.32, -11.642], [-6.199, -3.706, -11.619], [-6.191, 0.003, -11.284], [-1.891, -2.129, -10.063], [-5.915, -5.871, -10.045], [-10.004, -6.068, -9.757], [-5.989, -1.933, -9.761], [-3.893, -2.026, -8.384], [-7.91, -5.969, -8.376], [-4.043, -5.976, -8.298], [-8.033, -2.02, -8.3], [-7.998, -4.013, -7.007], [-3.995, -3.978, -7.01], [-7.961, -8.003, -7.078], [-0.019, 0.003, -7.016], [-1.996, -4.01, -5.705], [-5.997, -3.991, -5.706], [-5.98, 0.001, -5.749], [-6.007, -8.004, -5.707], [-10.005, -6.003, -4.164], [-6.003, -6.003, -4.164], [-6.003, -2.001, -4.164], [-2.001, -2.001, -4.164], [-8.004, -6.003, -2.616], [-4.002, -6.003, -2.616], [-4.002, -2.001, -2.616], [-8.004, -2.001, -2.616], [-8.004, -4.002, -1.308], [-4.002, -4.002, -1.308], [-8.004, -8.004, -1.308], [0.0, 0.0, -1.308], [-2.001, -4.002, 0.0], [-6.003, -4.002, 0.0], [-6.003, 0.0, 0.0], [-6.003, -8.004, 0.0], [-10.005, -6.003, 1.549], [-6.003, -6.003, 1.549], [-6.003, -2.001, 1.549], [-2.001, -2.001, 1.549], [-8.004, -6.003, 3.098], [-4.002, -6.003, 3.098], [-4.002, -2.001, 3.098], [-8.004, -2.001, 3.098], [-8.004, -4.002, 4.406], [-4.002, -4.002, 4.406], [-8.004, -8.004, 4.406], [0.0, 0.0, 4.406], [-2.009, -4.009, 5.723], [-6.002, -3.988, 5.697], [-6.012, 0.008, 5.723], [-6.002, -8.02, 5.697], [-5.996, -6.004, 7.206], [-2.028, -2.001, 7.27], [-6.035, -2.001, 7.266], [-10.027, -6.002, 7.302], [-4.066, -6.002, 8.816], [-8.036, -2.062, 8.827], [-4.039, -1.937, 8.818], [-7.96, -6.003, 8.78], [-7.98, -0.051, 10.087], [-3.981, -3.943, 10.074], [-7.959, -4.069, 10.156], [-7.948, -7.938, 10.152], [-10.028, -7.649, 11.408], [-10.052, -4.338, 11.39], [-5.943, -3.804, 11.546], [-1.937, -0.219, 11.54], [-10.84, -5.997, 12.696], [-6.994, -2.628, 13.04], [-2.991, -1.397, 13.03], [-6.981, -7.118, 13.056], [-6.99, -4.918, 13.055], [-2.98, -3.598, 13.092], [-6.976, -0.41, 13.093], [-4.833, -2.568, 13.231], [-4.834, -7.156, 13.226], [-0.826, -1.445, 13.238], [-4.839, -4.876, 13.225], [-4.85, -0.297, 13.286], [-8.852, -3.732, 13.273], [-8.736, -6.02, 13.365], [-6.037, -6.011, 14.676], [-2.031, -2.572, 14.698], [-6.035, -1.457, 14.7], [-10.032, -7.154, 14.7], [-10.036, -4.862, 14.702], [-6.044, -3.739, 14.748], [-2.035, -0.283, 14.749], [-3.853, -6.011, 14.916], [-3.905, -3.74, 14.996], [-7.903, -0.275, 14.996], [-7.885, -4.818, 15.025], [-7.887, -7.198, 15.023], [-7.875, -2.574, 15.024], [-3.874, -1.443, 15.023], [-5.125, -0.297, 16.421], [-5.131, -7.146, 16.405], [-9.136, -6.006, 16.387], [-5.137, -2.602, 16.408], [-1.137, -1.416, 16.41], [-5.133, -4.87, 16.405], [-9.133, -3.713, 16.423], [-2.964, -0.289, 16.736], [-10.964, -7.143, 16.701], [-6.954, -6.009, 16.725], [-2.961, -2.58, 16.712], [-6.959, -1.427, 16.721], [-2.961, -4.873, 16.702], [-6.97, -3.724, 16.735], [-4.219, -1.442, 18.102], [-0.209, -0.28, 18.117], [-8.214, -7.161, 18.118], [-4.212, -3.731, 18.122], [-8.22, -2.572, 18.105], [-4.219, -6.008, 18.101], [-8.214, -4.857, 18.122], [-2.052, -1.434, 18.428], [-6.051, -0.298, 18.428], [-6.053, -7.147, 18.434], [-2.049, -3.717, 18.431], [-6.056, -2.588, 18.425], [-10.058, -6.012, 18.409], [-6.05, -4.873, 18.439], [-3.295, -2.583, 19.818], [-7.298, -1.431, 19.817], [-3.296, -0.29, 19.829], [-3.295, -4.862, 19.816], [-7.299, -3.726, 19.83], [-11.298, -7.152, 19.821], [-7.298, -6.01, 19.839], [-9.143, -2.577, 20.123], [-5.137, -1.442, 20.124], [-1.131, -0.288, 20.152], [-9.134, -4.872, 20.143], [-5.136, -3.727, 20.155], [-9.136, -7.153, 20.14], [-5.143, -6.011, 20.135], [-2.386, -3.725, 21.534], [-6.383, -2.57, 21.526], [-2.381, -1.448, 21.525], [-10.378, -6.012, 21.528], [-6.386, -4.868, 21.561], [-6.391, -0.296, 21.534], [-6.384, -7.156, 21.565], [-8.216, -3.727, 21.859], [-4.224, -2.582, 21.831], [-8.225, -1.438, 21.83], [-8.228, -6.014, 21.849], [-4.215, -4.879, 21.85], [-4.214, -0.294, 21.856], [-4.216, -7.143, 21.847]]}}, {"contact_face": "(0001)", "contact_strains_percent": [2.1, -3.6], "area_angstrom2": 96.1, "formula": "Be176Ga24In30P48", "electron_barrier_eV": 0.6, "hole_barrier_eV": 1.13, "interface_energy_J_per_m2": 1.37, "k_mesh": [4, 2, 1], "largest_force_eV_per_angstrom": 0.069, "relaxation_settled": true, "thickest_mixed_layer_angstrom": 0.0, "contact_atoms": 176, "contact_atoms_over_3.6_angstrom_from_the_semiconductors": 132, "structure_from_the_learned_potential": {"lattice_angstrom": [[8.004, 0.0, 0.0], [0.0, 12.006, 0.0], [-1.93, -0.675, 39.93]], "species": ["Be", "Be", "Be", "Be", "Be", "Be", "Be", "Be", "Be", "Be", "Be", "Be", "Be", "Be", "Be", "Be", "Be", "Be", "Be", "Be", "Be", "Be", "Be", "Be", "Be", "Be", "Be", "Be", "Be", "Be", "Be", "Be", "Be", "Be", "Be", "Be", "Be", "Be", "Be", "Be", "Be", "Be", "Be", "Be", "In", "In", "In", "In", "In", "In", "P", "P", "P", "P", "P", "P", "Ga", "Ga", "Ga", "Ga", "Ga", "Ga", "P", "P", "P", "P", "P", "P", "In", "In", "In", "In", "In", "In", "P", "P", "P", "P", "P", "P", "Ga", "Ga", "Ga", "Ga", "Ga", "Ga", "P", "P", "P", "P", "P", "P", "In", "In", "In", "In", "In", "In", "P", "P", "P", "P", "P", "P", "Ga", "Ga", "Ga", "Ga", "Ga", "Ga", "P", "P", "P", "P", "P", "P", "In", "In", "In", "In", "In", "In", "P", "P", "P", "P", "P", "P", "Ga", "Ga", "Ga", "Ga", "Ga", "Ga", "P", "P", "P", "P", "P", "P", "In", "In", "In", "In", "In", "In", "Be", "Be", "Be", "Be", "Be", "Be", "Be", "Be", "Be", "Be", "Be", "Be", "Be", "Be", "Be", "Be", "Be", "Be", "Be", "Be", "Be", "Be", "Be", "Be", "Be", "Be", "Be", "Be", "Be", "Be", "Be", "Be", "Be", "Be", "Be", "Be", "Be", "Be", "Be", "Be", "Be", "Be", "Be", "Be", "Be", "Be", "Be", "Be", "Be", "Be", "Be", "Be", "Be", "Be", "Be", "Be", "Be", "Be", "Be", "Be", "Be", "Be", "Be", "Be", "Be", "Be", "Be", "Be", "Be", "Be", "Be", "Be", "Be", "Be", "Be", "Be", "Be", "Be", "Be", "Be", "Be", "Be", "Be", "Be", "Be", "Be", "Be", "Be", "Be", "Be", "Be", "Be", "Be", "Be", "Be", "Be", "Be", "Be", "Be", "Be", "Be", "Be", "Be", "Be", "Be", "Be", "Be", "Be", "Be", "Be", "Be", "Be", "Be", "Be", "Be", "Be", "Be", "Be", "Be", "Be", "Be", "Be", "Be", "Be", "Be", "Be", "Be", "Be", "Be", "Be", "Be", "Be"], "cartesian_positions_angstrom": [[3.841, 9.224, -13.984], [4.557, 5.399, -13.975], [0.192, 4.312, -13.971], [0.924, 0.493, -13.962], [7.485, 2.13, -13.964], [0.926, 6.509, -13.963], [3.111, 1.047, -13.953], [6.753, 5.96, -13.956], [0.21, 10.314, -13.954], [6.019, 9.774, -13.954], [7.469, 8.141, -13.956], [3.109, 7.052, -13.955], [5.29, 7.604, -13.954], [5.285, 1.581, -13.944], [4.567, 11.414, -13.946], [1.645, 8.673, -13.95], [2.385, 10.874, -13.949], [6.014, 3.782, -13.945], [1.656, 2.682, -13.943], [3.845, 3.222, -13.94], [6.747, 11.967, -13.935], [2.374, 4.867, -13.938], [6.253, 2.512, -12.212], [5.48, 6.309, -12.218], [2.609, 9.572, -12.215], [3.333, 5.787, -12.188], [1.861, 1.379, -12.171], [6.991, 10.685, -12.182], [4.759, 10.111, -12.184], [1.097, 5.227, -12.194], [0.403, 3.038, -12.151], [7.695, 6.873, -12.143], [1.136, 11.227, -12.136], [4.048, 7.954, -12.129], [0.409, 9.031, -12.129], [7.7, 0.867, -12.127], [6.96, 4.674, -12.124], [4.041, 1.938, -12.111], [3.326, 11.776, -12.11], [1.865, 7.395, -12.086], [4.781, 4.134, -12.095], [6.231, 8.48, -12.088], [2.608, 3.61, -12.069], [5.504, 0.284, -12.044], [5.958, 10.103, -9.934], [1.945, 9.997, -9.929], [6.153, 6.036, -9.922], [2.135, 5.639, -9.91], [5.895, 1.866, -9.898], [1.944, 2.422, -9.867], [3.958, 10.011, -8.359], [4.116, 5.991, -8.356], [7.963, 10.023, -8.354], [7.937, 2.019, -8.354], [0.112, 5.991, -8.342], [3.934, 2.008, -8.304], [-0.019, 0.02, -7.024], [-0.009, 4.004, -7.003], [0.028, 8.009, -7.024], [3.955, 12.003, -7.009], [4.046, 4.011, -6.995], [4.021, 8.001, -7.039], [5.977, -0.001, -5.735], [6.022, 4.003, -5.699], [6.022, 8.002, -5.737], [1.968, 12.004, -5.717], [2.015, 4.002, -5.73], [2.026, 8.006, -5.731], [6.003, 10.005, -4.164], [6.003, 2.001, -4.164], [6.003, 6.003, -4.164], [2.001, 10.005, -4.164], [2.001, 2.001, -4.164], [2.001, 6.003, -4.164], [8.004, 10.005, -2.616], [0.0, 2.001, -2.616], [0.0, 6.003, -2.616], [4.002, 10.005, -2.616], [4.002, 2.001, -2.616], [4.002, 6.003, -2.616], [0.0, 0.0, -1.308], [0.0, 4.002, -1.308], [0.0, 8.004, -1.308], [4.002, 12.006, -1.308], [4.002, 4.002, -1.308], [4.002, 8.004, -1.308], [6.003, 0.0, 0.0], [6.003, 4.002, 0.0], [6.003, 8.004, 0.0], [2.001, 12.006, 0.0], [2.001, 4.002, 0.0], [2.001, 8.004, 0.0], [6.003, 10.005, 1.549], [6.003, 2.001, 1.549], [6.003, 6.003, 1.549], [2.001, 10.005, 1.549], [2.001, 2.001, 1.549], [2.001, 6.003, 1.549], [8.004, 10.005, 3.098], [0.0, 2.001, 3.098], [0.0, 6.003, 3.098], [4.002, 10.005, 3.098], [4.002, 2.001, 3.098], [4.002, 6.003, 3.098], [0.0, 0.0, 4.406], [0.0, 4.002, 4.406], [0.0, 8.004, 4.406], [4.002, 12.006, 4.406], [4.002, 4.002, 4.406], [4.002, 8.004, 4.406], [6.005, -0.012, 5.715], [6.005, 3.987, 5.716], [6.002, 7.989, 5.716], [1.999, 12.008, 5.714], [2.001, 4.004, 5.715], [2.003, 8.008, 5.714], [1.99, 2.005, 7.256], [2.002, 6.01, 7.254], [1.996, 10.011, 7.256], [5.998, 9.99, 7.255], [5.995, 5.986, 7.259], [6.009, 1.986, 7.26], [3.997, 1.986, 8.806], [-0.001, 5.998, 8.811], [3.997, 10.007, 8.816], [7.998, 9.985, 8.817], [3.996, 5.987, 8.824], [0.0, 1.993, 8.832], [4.003, 8.003, 10.094], [-0.0, 11.981, 10.105], [3.986, 3.971, 10.105], [8.001, 4.011, 10.111], [4.001, 0.002, 10.113], [-0.001, 7.986, 10.116], [5.986, 4.09, 11.421], [2.013, 7.892, 11.431], [5.998, 8.086, 11.432], [6.007, 0.086, 11.434], [2.0, 11.881, 11.44], [1.99, 3.88, 11.448], [5.835, 6.107, 12.999], [6.12, 2.123, 13.002], [2.114, 5.871, 13.006], [6.008, 10.115, 13.012], [1.838, 1.842, 13.02], [2.091, 9.859, 13.022], [7.748, 2.003, 15.121], [4.081, 9.104, 15.131], [0.44, 10.189, 15.156], [4.099, 3.086, 15.166], [3.365, 6.934, 15.176], [3.358, 0.922, 15.194], [7.722, 7.997, 15.2], [0.446, 4.193, 15.206], [4.805, 5.252, 15.206], [4.815, 11.286, 15.215], [7.001, 11.826, 15.218], [6.288, 3.654, 15.225], [7.018, 5.825, 15.234], [1.165, 0.356, 15.233], [5.548, 7.471, 15.245], [1.893, 8.546, 15.248], [2.633, 4.72, 15.255], [1.171, 6.377, 15.26], [2.641, 10.777, 15.268], [5.525, 1.421, 15.281], [1.928, 2.586, 15.306], [6.279, 9.619, 15.316], [3.569, 5.652, 17.01], [2.838, 9.466, 17.022], [4.29, 1.825, 17.024], [5.014, 10.005, 17.024], [0.65, 8.915, 17.024], [7.931, 0.734, 17.024], [6.484, 2.368, 17.029], [5.026, 3.993, 17.028], [5.752, 6.184, 17.03], [0.651, 2.913, 17.031], [4.291, 7.824, 17.027], [1.386, 5.09, 17.034], [7.215, 10.557, 17.033], [2.11, 1.27, 17.037], [7.936, 6.733, 17.038], [1.378, 11.095, 17.038], [7.207, 4.547, 17.04], [5.755, 0.167, 17.041], [2.116, 7.278, 17.04], [3.572, 11.65, 17.044], [6.479, 8.35, 17.052], [2.855, 3.461, 17.058], [2.643, 10.743, 18.83], [0.46, 10.195, 18.822], [6.281, 9.65, 18.832], [4.097, 9.104, 18.816], [3.37, 0.92, 18.827], [1.188, 0.373, 18.831], [7.011, 11.832, 18.829], [4.828, 11.286, 18.83], [1.916, 2.557, 18.836], [7.737, 2.01, 18.815], [5.555, 1.463, 18.831], [2.644, 4.741, 18.829], [0.462, 4.194, 18.83], [6.282, 3.646, 18.829], [4.102, 3.1, 18.828], [3.371, 6.921, 18.822], [1.189, 6.376, 18.832], [7.009, 5.83, 18.829], [4.826, 5.283, 18.821], [1.915, 8.56, 18.828], [7.737, 8.012, 18.831], [5.553, 7.464, 18.832], [1.379, 11.093, 20.613], [7.2, 10.547, 20.612], [5.017, 10.001, 20.61], [2.834, 9.458, 20.609], [2.107, 1.271, 20.614], [7.928, 0.726, 20.611], [5.745, 0.178, 20.614], [3.562, 11.639, 20.616], [0.651, 2.906, 20.614], [6.473, 2.361, 20.61], [4.29, 1.816, 20.612], [1.379, 5.089, 20.613], [7.2, 4.544, 20.614], [5.017, 3.999, 20.612], [2.834, 3.453, 20.616], [2.107, 7.274, 20.612], [7.928, 6.727, 20.614], [5.745, 6.181, 20.611], [3.562, 5.637, 20.607], [0.651, 8.911, 20.611], [6.472, 8.364, 20.615], [4.289, 7.82, 20.61], [2.642, 10.741, 22.399], [0.458, 10.195, 22.396], [6.279, 9.648, 22.396], [4.096, 9.103, 22.394], [3.368, 0.916, 22.399], [1.185, 0.372, 22.396], [7.008, 11.832, 22.395], [4.824, 11.286, 22.4], [1.912, 2.553, 22.401], [7.734, 2.008, 22.398], [5.552, 1.462, 22.394], [2.641, 4.737, 22.393], [0.457, 4.19, 22.4], [6.278, 3.645, 22.394], [4.096, 3.098, 22.398], [3.369, 6.92, 22.396], [1.185, 6.374, 22.395], [7.006, 5.828, 22.396], [4.823, 5.282, 22.394], [1.913, 8.558, 22.391], [7.734, 8.011, 22.397], [5.551, 7.466, 22.396], [1.376, 11.093, 24.182], [7.198, 10.543, 24.179], [5.015, 10.002, 24.18], [2.832, 9.456, 24.176], [2.104, 1.268, 24.184], [7.925, 0.722, 24.18], [5.742, 0.176, 24.181], [3.561, 11.638, 24.197], [0.649, 2.907, 24.199], [6.47, 2.357, 24.176], [4.285, 1.814, 24.181], [1.373, 5.088, 24.176], [7.195, 4.543, 24.179], [5.012, 3.999, 24.182], [2.831, 3.448, 24.181], [2.102, 7.269, 24.173], [7.925, 6.726, 24.184], [5.74, 6.182, 24.177], [3.558, 5.634, 24.176], [0.647, 8.909, 24.177], [6.468, 8.362, 24.18], [4.285, 7.82, 24.187]]}, "structure_relaxed_in_r2scan": {"lattice_angstrom": [[8.004, 0.0, 0.0], [0.0, 12.006, 0.0], [-1.93, -0.677, 39.911]], "species": ["Be", "Be", "Be", "Be", "Be", "Be", "Be", "Be", "Be", "Be", "Be", "Be", "Be", "Be", "Be", "Be", "Be", "Be", "Be", "Be", "Be", "Be", "Be", "Be", "Be", "Be", "Be", "Be", "Be", "Be", "Be", "Be", "Be", "Be", "Be", "Be", "Be", "Be", "Be", "Be", "Be", "Be", "Be", "Be", "In", "In", "In", "In", "In", "In", "P", "P", "P", "P", "P", "P", "Ga", "Ga", "Ga", "Ga", "Ga", "Ga", "P", "P", "P", "P", "P", "P", "In", "In", "In", "In", "In", "In", "P", "P", "P", "P", "P", "P", "Ga", "Ga", "Ga", "Ga", "Ga", "Ga", "P", "P", "P", "P", "P", "P", "In", "In", "In", "In", "In", "In", "P", "P", "P", "P", "P", "P", "Ga", "Ga", "Ga", "Ga", "Ga", "Ga", "P", "P", "P", "P", "P", "P", "In", "In", "In", "In", "In", "In", "P", "P", "P", "P", "P", "P", "Ga", "Ga", "Ga", "Ga", "Ga", "Ga", "P", "P", "P", "P", "P", "P", "In", "In", "In", "In", "In", "In", "Be", "Be", "Be", "Be", "Be", "Be", "Be", "Be", "Be", "Be", "Be", "Be", "Be", "Be", "Be", "Be", "Be", "Be", "Be", "Be", "Be", "Be", "Be", "Be", "Be", "Be", "Be", "Be", "Be", "Be", "Be", "Be", "Be", "Be", "Be", "Be", "Be", "Be", "Be", "Be", "Be", "Be", "Be", "Be", "Be", "Be", "Be", "Be", "Be", "Be", "Be", "Be", "Be", "Be", "Be", "Be", "Be", "Be", "Be", "Be", "Be", "Be", "Be", "Be", "Be", "Be", "Be", "Be", "Be", "Be", "Be", "Be", "Be", "Be", "Be", "Be", "Be", "Be", "Be", "Be", "Be", "Be", "Be", "Be", "Be", "Be", "Be", "Be", "Be", "Be", "Be", "Be", "Be", "Be", "Be", "Be", "Be", "Be", "Be", "Be", "Be", "Be", "Be", "Be", "Be", "Be", "Be", "Be", "Be", "Be", "Be", "Be", "Be", "Be", "Be", "Be", "Be", "Be", "Be", "Be", "Be", "Be", "Be", "Be", "Be", "Be", "Be", "Be", "Be", "Be", "Be", "Be"], "cartesian_positions_angstrom": [[3.852, 9.229, -13.965], [4.566, 5.401, -13.959], [0.199, 4.316, -13.945], [0.923, 0.493, -13.947], [7.496, 2.136, -13.95], [0.937, 6.509, -13.936], [3.123, 1.05, -13.942], [6.765, 5.965, -13.944], [0.217, 10.317, -13.943], [6.029, 9.78, -13.941], [7.479, 8.144, -13.928], [3.12, 7.056, -13.937], [5.3, 7.612, -13.934], [5.293, 1.586, -13.935], [4.575, 11.418, -13.925], [1.651, 8.682, -13.937], [2.394, 10.884, -13.938], [6.019, 3.794, -13.931], [1.664, 2.698, -13.928], [3.848, 3.226, -13.919], [6.75, 11.97, -13.918], [2.381, 4.869, -13.924], [6.247, 2.516, -12.222], [5.473, 6.308, -12.234], [2.61, 9.573, -12.218], [3.332, 5.778, -12.18], [1.851, 1.37, -12.208], [6.987, 10.686, -12.182], [4.749, 10.11, -12.19], [1.1, 5.211, -12.175], [0.393, 3.034, -12.131], [7.689, 6.863, -12.135], [1.126, 11.226, -12.13], [4.041, 7.949, -12.113], [0.401, 9.038, -12.126], [7.686, 0.862, -12.122], [6.954, 4.668, -12.113], [4.037, 1.938, -12.131], [3.318, 11.77, -12.096], [1.864, 7.416, -12.094], [4.772, 4.13, -12.082], [6.228, 8.473, -12.067], [2.601, 3.605, -12.056], [5.499, 0.281, -12.045], [5.956, 10.081, -9.955], [1.938, 9.996, -9.948], [6.092, 6.03, -9.948], [2.077, 5.867, -9.951], [5.958, 1.904, -9.932], [1.99, 2.127, -9.922], [3.96, 10.013, -8.369], [4.066, 6.006, -8.364], [7.96, 10.016, -8.356], [7.979, 2.003, -8.356], [0.064, 5.996, -8.353], [3.983, 2.005, -8.328], [-0.013, 0.005, -7.027], [0.002, 4.0, -7.025], [0.007, 8.007, -7.034], [3.975, 12.001, -7.025], [4.026, 4.014, -7.021], [4.006, 8.009, -7.042], [5.986, -0.001, -5.721], [6.016, 4.003, -5.711], [6.006, 8.004, -5.724], [1.983, 12.006, -5.713], [2.012, 4.003, -5.724], [2.007, 8.006, -5.722], [6.003, 10.005, -4.164], [6.003, 2.001, -4.164], [6.003, 6.003, -4.164], [2.001, 10.005, -4.164], [2.001, 2.001, -4.164], [2.001, 6.003, -4.164], [8.004, 10.005, -2.616], [0.0, 2.001, -2.616], [0.0, 6.003, -2.616], [4.002, 10.005, -2.616], [4.002, 2.001, -2.616], [4.002, 6.003, -2.616], [0.0, 0.0, -1.308], [0.0, 4.002, -1.308], [0.0, 8.004, -1.308], [4.002, 12.006, -1.308], [4.002, 4.002, -1.308], [4.002, 8.004, -1.308], [6.003, 0.0, 0.0], [6.003, 4.002, 0.0], [6.003, 8.004, 0.0], [2.001, 12.006, 0.0], [2.001, 4.002, 0.0], [2.001, 8.004, 0.0], [6.003, 10.005, 1.549], [6.003, 2.001, 1.549], [6.003, 6.003, 1.549], [2.001, 10.005, 1.549], [2.001, 2.001, 1.549], [2.001, 6.003, 1.549], [8.004, 10.005, 3.098], [0.0, 2.001, 3.098], [0.0, 6.003, 3.098], [4.002, 10.005, 3.098], [4.002, 2.001, 3.098], [4.002, 6.003, 3.098], [0.0, 0.0, 4.406], [0.0, 4.002, 4.406], [0.0, 8.004, 4.406], [4.002, 12.006, 4.406], [4.002, 4.002, 4.406], [4.002, 8.004, 4.406], [6.003, -0.005, 5.717], [6.003, 3.995, 5.717], [6.002, 7.997, 5.717], [2.0, 12.012, 5.716], [2.001, 4.007, 5.716], [2.001, 8.011, 5.716], [1.996, 2.007, 7.269], [2.002, 6.011, 7.268], [1.998, 10.013, 7.27], [5.999, 9.998, 7.268], [5.999, 5.994, 7.271], [6.006, 1.994, 7.272], [3.999, 1.998, 8.816], [-0.0, 6.005, 8.818], [3.999, 10.011, 8.822], [7.999, 9.999, 8.82], [3.999, 5.998, 8.826], [0.001, 2.001, 8.83], [4.004, 8.008, 10.124], [-0.003, 11.996, 10.131], [3.992, 3.989, 10.132], [8.006, 4.011, 10.133], [3.999, 0.007, 10.134], [-0.003, 7.999, 10.134], [5.997, 4.07, 11.447], [2.005, 7.938, 11.449], [5.999, 8.076, 11.458], [6.0, 0.078, 11.457], [1.997, 11.929, 11.458], [1.996, 3.924, 11.467], [5.932, 6.086, 13.041], [6.048, 2.104, 13.052], [2.071, 5.922, 13.041], [5.987, 10.103, 13.048], [1.895, 1.893, 13.061], [2.034, 9.908, 13.056], [7.756, 2.005, 15.136], [4.093, 9.098, 15.147], [0.447, 10.185, 15.169], [4.106, 3.091, 15.16], [3.378, 6.928, 15.189], [3.372, 0.911, 15.194], [7.731, 8.001, 15.196], [0.464, 4.191, 15.202], [4.81, 5.251, 15.223], [4.828, 11.291, 15.218], [7.004, 11.828, 15.213], [6.29, 3.657, 15.244], [7.031, 5.818, 15.255], [1.184, 0.353, 15.232], [5.559, 7.476, 15.256], [1.91, 8.535, 15.261], [2.649, 4.718, 15.258], [1.177, 6.381, 15.28], [2.656, 10.771, 15.286], [5.535, 1.416, 15.309], [1.935, 2.586, 15.336], [6.288, 9.611, 15.336], [3.562, 5.644, 17.013], [2.833, 9.455, 17.025], [4.28, 1.822, 17.015], [5.006, 10.002, 17.024], [0.649, 8.909, 17.014], [7.926, 0.726, 17.006], [6.475, 2.366, 17.03], [5.026, 3.988, 17.024], [5.743, 6.18, 17.031], [0.646, 2.91, 17.023], [4.293, 7.822, 17.018], [1.383, 5.08, 17.034], [7.208, 10.559, 17.032], [2.105, 1.257, 17.039], [7.929, 6.734, 17.031], [1.379, 11.09, 17.03], [7.202, 4.537, 17.033], [5.755, 0.16, 17.045], [2.116, 7.274, 17.042], [3.572, 11.649, 17.038], [6.477, 8.343, 17.054], [2.852, 3.462, 17.056], [2.643, 10.738, 18.818], [0.463, 10.188, 18.809], [6.28, 9.641, 18.82], [4.096, 9.092, 18.807], [3.367, 0.91, 18.816], [1.185, 0.363, 18.818], [7.008, 11.83, 18.818], [4.829, 11.285, 18.82], [1.916, 2.552, 18.824], [7.737, 2.001, 18.805], [5.553, 1.454, 18.819], [2.641, 4.732, 18.821], [0.459, 4.186, 18.817], [6.281, 3.643, 18.822], [4.103, 3.098, 18.814], [3.372, 6.918, 18.811], [1.191, 6.372, 18.818], [7.008, 5.82, 18.816], [4.826, 5.272, 18.811], [1.912, 8.551, 18.82], [7.736, 8.008, 18.818], [5.553, 7.462, 18.823], [1.382, 11.096, 20.607], [7.2, 10.549, 20.605], [5.019, 10.004, 20.603], [2.834, 9.455, 20.603], [2.107, 1.27, 20.609], [7.929, 0.722, 20.602], [5.748, 0.179, 20.611], [3.563, 11.641, 20.612], [0.654, 2.91, 20.606], [6.472, 2.363, 20.605], [4.29, 1.816, 20.602], [1.381, 5.089, 20.608], [7.201, 4.543, 20.608], [5.02, 3.999, 20.608], [2.835, 3.454, 20.612], [2.109, 7.275, 20.608], [7.929, 6.729, 20.606], [5.746, 6.183, 20.605], [3.562, 5.634, 20.6], [0.654, 8.909, 20.604], [6.474, 8.364, 20.612], [4.292, 7.82, 20.606], [2.643, 10.737, 22.399], [0.463, 10.193, 22.392], [6.282, 9.644, 22.395], [4.099, 9.1, 22.393], [3.37, 0.913, 22.397], [1.189, 0.369, 22.397], [7.01, 11.829, 22.395], [4.828, 11.285, 22.4], [1.916, 2.551, 22.4], [7.737, 2.006, 22.395], [5.556, 1.46, 22.394], [2.645, 4.733, 22.394], [0.46, 4.188, 22.4], [6.283, 3.642, 22.397], [4.099, 3.099, 22.396], [3.371, 6.918, 22.396], [1.19, 6.373, 22.394], [7.008, 5.823, 22.395], [4.828, 5.28, 22.394], [1.918, 8.554, 22.393], [7.737, 8.009, 22.398], [5.555, 7.463, 22.398], [1.384, 11.097, 24.187], [7.204, 10.546, 24.182], [5.025, 10.008, 24.184], [2.837, 9.458, 24.177], [2.109, 1.274, 24.185], [7.931, 0.725, 24.186], [5.747, 0.18, 24.186], [3.567, 11.639, 24.199], [0.658, 2.911, 24.199], [6.474, 2.363, 24.182], [4.294, 1.818, 24.184], [1.381, 5.093, 24.183], [7.202, 4.544, 24.186], [5.02, 4.001, 24.188], [2.836, 3.451, 24.187], [2.109, 7.273, 24.181], [7.933, 6.728, 24.19], [5.749, 6.188, 24.183], [3.564, 5.635, 24.179], [0.656, 8.913, 24.182], [6.474, 8.365, 24.185], [4.295, 7.822, 24.193]]}}, {"contact_face": "(0001)", "contact_strains_percent": [-0.0, -3.8], "area_angstrom2": 64.1, "formula": "Be135Ga16In20P32", "electron_barrier_eV": 0.61, "hole_barrier_eV": 1.13, "interface_energy_J_per_m2": 1.33, "k_mesh": [4, 4, 1], "largest_force_eV_per_angstrom": 0.072, "relaxation_settled": true, "thickest_mixed_layer_angstrom": 0.0, "contact_atoms": 135, "contact_atoms_over_3.6_angstrom_from_the_semiconductors": 105, "structure_from_the_learned_potential": {"lattice_angstrom": [[8.004, 0.0, 0.0], [0.0, 8.004, 0.0], [-0.501, -1.7, 41.719]], "species": ["Be", "Be", "Be", "Be", "Be", "Be", "Be", "Be", "Be", "Be", "Be", "Be", "Be", "Be", "Be", "Be", "Be", "Be", "Be", "Be", "Be", "Be", "Be", "Be", "Be", "Be", "Be", "Be", "Be", "Be", "In", "In", "In", "In", "P", "P", "P", "P", "Ga", "Ga", "Ga", "Ga", "P", "P", "P", "P", "In", "In", "In", "In", "P", "P", "P", "P", "Ga", "Ga", "Ga", "Ga", "P", "P", "P", "P", "In", "In", "In", "In", "P", "P", "P", "P", "Ga", "Ga", "Ga", "Ga", "P", "P", "P", "P", "In", "In", "In", "In", "P", "P", "P", "P", "Ga", "Ga", "Ga", "Ga", "P", "P", "P", "P", "In", "In", "In", "In", "Be", "Be", "Be", "Be", "Be", "Be", "Be", "Be", "Be", "Be", "Be", "Be", "Be", "Be", "Be", "Be", "Be", "Be", "Be", "Be", "Be", "Be", "Be", "Be", "Be", "Be", "Be", "Be", "Be", "Be", "Be", "Be", "Be", "Be", "Be", "Be", "Be", "Be", "Be", "Be", "Be", "Be", "Be", "Be", "Be", "Be", "Be", "Be", "Be", "Be", "Be", "Be", "Be", "Be", "Be", "Be", "Be", "Be", "Be", "Be", "Be", "Be", "Be", "Be", "Be", "Be", "Be", "Be", "Be", "Be", "Be", "Be", "Be", "Be", "Be", "Be", "Be", "Be", "Be", "Be", "Be", "Be", "Be", "Be", "Be", "Be", "Be", "Be", "Be", "Be", "Be", "Be", "Be", "Be", "Be", "Be", "Be", "Be", "Be", "Be", "Be", "Be", "Be", "Be", "Be"], "cartesian_positions_angstrom": [[0.418, 0.809, -13.97], [3.641, 5.619, -13.97], [7.36, 4.553, -13.959], [4.688, 1.882, -13.957], [5.217, 4.024, -13.957], [4.154, 7.759, -13.949], [0.952, 2.959, -13.947], [5.763, 6.156, -13.946], [7.904, 6.682, -13.944], [6.826, 2.421, -13.944], [2.554, 1.358, -13.944], [1.487, 5.083, -13.941], [2.019, 7.235, -13.936], [3.085, 3.496, -13.934], [6.28, 0.288, -13.929], [2.433, 5.999, -12.228], [1.302, 1.716, -12.196], [5.58, 2.804, -12.182], [4.535, 6.532, -12.152], [7.209, 1.187, -12.156], [3.467, 2.266, -12.157], [6.694, 7.065, -12.136], [6.14, 4.908, -12.143], [0.26, 5.45, -12.134], [7.727, 3.334, -12.123], [4.006, 4.399, -12.124], [0.799, 7.593, -12.095], [5.055, 0.661, -12.091], [2.935, 0.128, -12.061], [1.861, 3.863, -12.022], [1.869, 5.925, -9.923], [6.13, 1.974, -9.926], [2.132, 2.058, -9.921], [5.878, 6.109, -9.913], [0.103, 2.001, -8.351], [3.898, 6.005, -8.344], [4.106, 2.006, -8.346], [7.901, 6.014, -8.338], [0.009, 0.008, -7.011], [-0.005, 4.007, -7.017], [3.998, 8.007, -7.016], [4.012, 4.008, -7.014], [6.005, -0.0, -5.731], [6.007, 4.001, -5.722], [2.005, 8.005, -5.722], [2.003, 4.002, -5.732], [6.003, 6.003, -4.164], [6.003, 2.001, -4.164], [2.001, 6.003, -4.164], [2.001, 2.001, -4.164], [8.004, 6.003, -2.616], [0.0, 2.001, -2.616], [4.002, 6.003, -2.616], [4.002, 2.001, -2.616], [0.0, 0.0, -1.308], [0.0, 4.002, -1.308], [4.002, 8.004, -1.308], [4.002, 4.002, -1.308], [6.003, 0.0, 0.0], [6.003, 4.002, 0.0], [2.001, 8.004, 0.0], [2.001, 4.002, 0.0], [6.003, 6.003, 1.549], [6.003, 2.001, 1.549], [2.001, 6.003, 1.549], [2.001, 2.001, 1.549], [8.004, 6.003, 3.098], [0.0, 2.001, 3.098], [4.002, 6.003, 3.098], [4.002, 2.001, 3.098], [0.0, 0.0, 4.406], [0.0, 4.002, 4.406], [4.002, 8.004, 4.406], [4.002, 4.002, 4.406], [6.004, -0.016, 5.714], [6.004, 3.988, 5.715], [2.002, 8.006, 5.716], [2.001, 4.004, 5.716], [5.995, 1.984, 7.254], [6.008, 5.987, 7.257], [1.988, 6.008, 7.258], [2.007, 2.006, 7.259], [3.999, 5.99, 8.804], [8.001, 1.991, 8.805], [4.004, 1.988, 8.83], [7.998, 5.994, 8.835], [4.007, 4.005, 10.105], [4.0, 7.975, 10.105], [8.002, 3.975, 10.109], [8.002, 0.008, 10.11], [2.005, 3.874, 11.422], [2.001, 7.886, 11.435], [5.995, 0.076, 11.439], [6.006, 4.082, 11.444], [1.883, 5.85, 12.99], [2.129, 1.858, 13.009], [5.858, 2.1, 13.012], [6.131, 6.111, 13.021], [0.277, 5.914, 15.124], [4.031, 4.84, 15.165], [3.508, 2.718, 15.158], [4.569, 6.972, 15.193], [7.777, 3.768, 15.213], [0.837, 0.051, 15.213], [7.245, 1.633, 15.203], [1.893, 4.307, 15.226], [5.107, 1.076, 15.241], [2.976, 0.564, 15.234], [6.713, 7.519, 15.242], [5.64, 3.25, 15.267], [1.347, 2.19, 15.294], [2.442, 6.472, 15.288], [6.155, 5.35, 15.309], [4.729, 2.32, 17.022], [7.935, 7.128, 17.031], [3.67, 6.057, 17.028], [6.867, 2.862, 17.035], [3.123, 3.935, 17.03], [2.597, 1.798, 17.036], [1.524, 5.532, 17.037], [7.402, 4.993, 17.042], [5.799, 6.602, 17.048], [0.453, 1.257, 17.049], [6.33, 0.73, 17.05], [4.193, 0.188, 17.053], [2.054, 7.68, 17.051], [0.991, 3.407, 17.062], [5.249, 4.461, 17.064], [5.107, 1.105, 18.836], [2.972, 0.576, 18.84], [0.839, 0.038, 18.842], [6.712, 7.509, 18.841], [5.645, 3.238, 18.841], [3.51, 2.709, 18.824], [1.374, 2.173, 18.843], [7.242, 1.64, 18.838], [6.175, 5.374, 18.844], [4.038, 4.843, 18.837], [1.908, 4.31, 18.839], [7.777, 3.773, 18.844], [4.578, 6.974, 18.836], [2.443, 6.444, 18.841], [0.308, 5.908, 18.822], [6.325, 0.723, 20.623], [4.191, 0.189, 20.624], [2.057, 7.661, 20.625], [7.927, 7.126, 20.622], [6.86, 2.858, 20.624], [4.725, 2.324, 20.619], [2.59, 1.791, 20.622], [0.456, 1.257, 20.625], [7.393, 4.993, 20.622], [5.259, 4.458, 20.626], [3.124, 3.925, 20.62], [0.99, 3.391, 20.628], [5.793, 6.593, 20.626], [3.658, 6.059, 20.622], [1.523, 5.526, 20.621], [5.107, 1.104, 22.406], [2.973, 0.57, 22.407], [0.839, 0.036, 22.407], [6.708, 7.507, 22.408], [5.641, 3.238, 22.407], [3.506, 2.705, 22.403], [1.372, 2.171, 22.41], [7.242, 1.637, 22.406], [6.175, 5.372, 22.41], [4.04, 4.839, 22.406], [1.906, 4.306, 22.407], [7.776, 3.772, 22.407], [4.574, 6.973, 22.407], [2.439, 6.44, 22.409], [0.306, 5.906, 22.405], [6.324, 0.721, 24.189], [4.189, 0.187, 24.19], [2.055, 7.658, 24.192], [7.925, 7.124, 24.188], [6.857, 2.856, 24.188], [4.724, 2.321, 24.189], [2.588, 1.789, 24.192], [0.455, 1.254, 24.192], [7.392, 4.989, 24.191], [5.258, 4.456, 24.191], [3.123, 3.924, 24.186], [0.988, 3.388, 24.194], [5.79, 6.59, 24.195], [3.656, 6.057, 24.191], [1.522, 5.524, 24.192], [5.106, 1.101, 25.972], [2.971, 0.572, 25.974], [0.836, 0.033, 25.972], [6.705, 7.507, 25.974], [5.639, 3.237, 25.976], [3.504, 2.702, 25.967], [1.371, 2.169, 25.99], [7.24, 1.635, 25.972], [6.177, 5.372, 25.981], [4.043, 4.837, 25.972], [1.905, 4.305, 25.972], [7.775, 3.768, 25.974], [4.573, 6.97, 25.98], [2.438, 6.441, 25.984], [0.306, 5.9, 25.973]]}, "structure_relaxed_in_r2scan": {"lattice_angstrom": [[8.004, 0.0, 0.0], [0.0, 8.004, 0.0], [-0.5, -1.696, 41.67]], "species": ["Be", "Be", "Be", "Be", "Be", "Be", "Be", "Be", "Be", "Be", "Be", "Be", "Be", "Be", "Be", "Be", "Be", "Be", "Be", "Be", "Be", "Be", "Be", "Be", "Be", "Be", "Be", "Be", "Be", "Be", "In", "In", "In", "In", "P", "P", "P", "P", "Ga", "Ga", "Ga", "Ga", "P", "P", "P", "P", "In", "In", "In", "In", "P", "P", "P", "P", "Ga", "Ga", "Ga", "Ga", "P", "P", "P", "P", "In", "In", "In", "In", "P", "P", "P", "P", "Ga", "Ga", "Ga", "Ga", "P", "P", "P", "P", "In", "In", "In", "In", "P", "P", "P", "P", "Ga", "Ga", "Ga", "Ga", "P", "P", "P", "P", "In", "In", "In", "In", "Be", "Be", "Be", "Be", "Be", "Be", "Be", "Be", "Be", "Be", "Be", "Be", "Be", "Be", "Be", "Be", "Be", "Be", "Be", "Be", "Be", "Be", "Be", "Be", "Be", "Be", "Be", "Be", "Be", "Be", "Be", "Be", "Be", "Be", "Be", "Be", "Be", "Be", "Be", "Be", "Be", "Be", "Be", "Be", "Be", "Be", "Be", "Be", "Be", "Be", "Be", "Be", "Be", "Be", "Be", "Be", "Be", "Be", "Be", "Be", "Be", "Be", "Be", "Be", "Be", "Be", "Be", "Be", "Be", "Be", "Be", "Be", "Be", "Be", "Be", "Be", "Be", "Be", "Be", "Be", "Be", "Be", "Be", "Be", "Be", "Be", "Be", "Be", "Be", "Be", "Be", "Be", "Be", "Be", "Be", "Be", "Be", "Be", "Be", "Be", "Be", "Be", "Be", "Be", "Be"], "cartesian_positions_angstrom": [[0.416, 0.807, -13.955], [3.645, 5.614, -13.96], [7.364, 4.551, -13.938], [4.694, 1.88, -13.944], [5.214, 4.026, -13.944], [4.151, 7.756, -13.932], [0.954, 2.961, -13.934], [5.764, 6.16, -13.938], [7.905, 6.68, -13.937], [6.833, 2.42, -13.941], [2.56, 1.355, -13.938], [1.487, 5.087, -13.936], [2.016, 7.237, -13.929], [3.087, 3.491, -13.919], [6.28, 0.292, -13.92], [2.44, 5.999, -12.244], [1.307, 1.721, -12.218], [5.588, 2.809, -12.191], [4.533, 6.532, -12.155], [7.215, 1.186, -12.151], [3.481, 2.264, -12.162], [6.699, 7.075, -12.142], [6.146, 4.91, -12.146], [0.264, 5.457, -12.138], [7.737, 3.33, -12.116], [4.007, 4.398, -12.112], [0.796, 7.597, -12.087], [5.06, 0.655, -12.091], [2.938, 0.125, -12.053], [1.869, 3.866, -12.025], [1.894, 5.97, -9.956], [6.091, 1.991, -9.953], [2.095, 2.034, -9.959], [5.905, 6.039, -9.943], [0.072, 1.998, -8.365], [3.921, 6.008, -8.361], [4.071, 2.011, -8.358], [7.928, 6.004, -8.352], [0.001, 0.004, -7.031], [-0.004, 3.999, -7.034], [3.997, 8.009, -7.037], [4.003, 4.008, -7.031], [6.0, 0.0, -5.721], [6.002, 4.002, -5.717], [2.001, 8.005, -5.717], [1.999, 4.003, -5.72], [6.003, 6.003, -4.164], [6.003, 2.001, -4.164], [2.001, 6.003, -4.164], [2.001, 2.001, -4.164], [8.004, 6.003, -2.616], [0.0, 2.001, -2.616], [4.002, 6.003, -2.616], [4.002, 2.001, -2.616], [0.0, 0.0, -1.308], [0.0, 4.002, -1.308], [4.002, 8.004, -1.308], [4.002, 4.002, -1.308], [6.003, 0.0, 0.0], [6.003, 4.002, 0.0], [2.001, 8.004, 0.0], [2.001, 4.002, 0.0], [6.003, 6.003, 1.549], [6.003, 2.001, 1.549], [2.001, 6.003, 1.549], [2.001, 2.001, 1.549], [8.004, 6.003, 3.098], [0.0, 2.001, 3.098], [4.002, 6.003, 3.098], [4.002, 2.001, 3.098], [0.0, 0.0, 4.406], [0.0, 4.002, 4.406], [4.002, 8.004, 4.406], [4.002, 4.002, 4.406], [6.003, -0.01, 5.718], [6.003, 3.993, 5.718], [2.001, 8.007, 5.72], [2.001, 4.005, 5.719], [5.998, 1.989, 7.271], [6.008, 5.992, 7.272], [1.993, 6.006, 7.275], [2.007, 2.005, 7.275], [4.002, 5.991, 8.818], [8.003, 1.993, 8.818], [4.005, 1.992, 8.834], [8.001, 5.996, 8.836], [4.003, 4.002, 10.145], [4.003, 7.981, 10.139], [7.998, 3.982, 10.142], [8.005, 0.003, 10.144], [1.996, 3.915, 11.461], [2.005, 7.918, 11.467], [6.002, 0.053, 11.467], [6.001, 4.056, 11.478], [1.925, 5.892, 13.052], [2.094, 1.894, 13.054], [5.931, 2.067, 13.064], [6.099, 6.08, 13.068], [0.277, 5.911, 15.142], [4.034, 4.842, 15.177], [3.512, 2.717, 15.181], [4.565, 6.978, 15.205], [7.768, 3.768, 15.222], [0.84, 0.044, 15.231], [7.249, 1.633, 15.228], [1.893, 4.303, 15.26], [5.1, 1.081, 15.27], [2.968, 0.561, 15.253], [6.701, 7.522, 15.261], [5.631, 3.257, 15.292], [1.349, 2.19, 15.322], [2.445, 6.476, 15.326], [6.16, 5.348, 15.345], [4.728, 2.32, 17.04], [7.932, 7.126, 17.028], [3.671, 6.05, 17.037], [6.861, 2.86, 17.048], [3.119, 3.931, 17.037], [2.6, 1.793, 17.05], [1.526, 5.529, 17.051], [7.404, 4.99, 17.049], [5.796, 6.603, 17.062], [0.457, 1.251, 17.056], [6.327, 0.73, 17.058], [4.191, 0.185, 17.056], [2.049, 7.678, 17.07], [0.988, 3.406, 17.067], [5.248, 4.459, 17.076], [5.105, 1.104, 18.834], [2.971, 0.571, 18.837], [0.838, 0.039, 18.838], [6.709, 7.51, 18.835], [5.643, 3.241, 18.841], [3.505, 2.71, 18.822], [1.371, 2.176, 18.84], [7.239, 1.641, 18.833], [6.172, 5.374, 18.842], [4.036, 4.841, 18.833], [1.904, 4.307, 18.837], [7.774, 3.774, 18.836], [4.574, 6.976, 18.833], [2.441, 6.446, 18.84], [0.302, 5.91, 18.82], [6.326, 0.723, 20.616], [4.192, 0.19, 20.615], [2.058, 7.661, 20.617], [7.927, 7.128, 20.609], [6.86, 2.858, 20.616], [4.725, 2.325, 20.612], [2.592, 1.79, 20.616], [0.455, 1.257, 20.614], [7.394, 4.992, 20.613], [5.258, 4.458, 20.617], [3.124, 3.925, 20.612], [0.99, 3.393, 20.618], [5.794, 6.594, 20.62], [3.657, 6.059, 20.611], [1.524, 5.526, 20.616], [5.108, 1.106, 22.393], [2.975, 0.572, 22.396], [0.84, 0.041, 22.393], [6.71, 7.509, 22.395], [5.643, 3.243, 22.396], [3.507, 2.708, 22.392], [1.373, 2.175, 22.401], [7.244, 1.641, 22.395], [6.176, 5.375, 22.4], [4.042, 4.842, 22.393], [1.906, 4.308, 22.392], [7.776, 3.774, 22.397], [4.574, 6.977, 22.398], [2.442, 6.444, 22.4], [0.305, 5.909, 22.392], [6.327, 0.722, 24.173], [4.191, 0.189, 24.176], [2.057, 7.66, 24.175], [7.925, 7.126, 24.173], [6.86, 2.857, 24.175], [4.723, 2.323, 24.175], [2.592, 1.79, 24.178], [0.455, 1.255, 24.175], [7.395, 4.991, 24.175], [5.258, 4.458, 24.174], [3.125, 3.924, 24.173], [0.99, 3.392, 24.178], [5.792, 6.594, 24.181], [3.656, 6.058, 24.175], [1.523, 5.525, 24.178], [5.106, 1.101, 25.95], [2.972, 0.573, 25.953], [0.836, 0.037, 25.95], [6.705, 7.507, 25.952], [5.642, 3.239, 25.956], [3.504, 2.702, 25.948], [1.373, 2.168, 25.966], [7.242, 1.638, 25.953], [6.179, 5.373, 25.958], [4.04, 4.841, 25.95], [1.907, 4.306, 25.948], [7.772, 3.771, 25.953], [4.57, 6.971, 25.959], [2.441, 6.441, 25.963], [0.302, 5.902, 25.952]]}}], "notes_on_the_results": {"notes": ["in cell 1 the two interfaces together are rich in the semiconductor's anions, as the search could choose among a face's endings and add atoms; a real contact with fewer to draw on could have another barrier", "the search could add or remove atoms at the chemical potentials given, as if from a reservoir, and the interface energy includes what that gained; had the two crystals been their only source, with pure elements left over or the alloy's proportions shifted, the same cells would give 1.59 J/m², or less if those elements reacted in turn", "along (001) this ordered alloy is a stack of pure planes, and the search tried only three of each face's four endings, so which parent compound's layer meets the contact, and a surplus of up to a plane, may come from that limit or from only a slight preference"]}, "run_times": ["structure search with the learned potential PET-MAD, 3 runs (180 to 278 atoms): 1,184 to 1,579 s each on 16 vCPUs (AMD EPYC).", "r²SCAN relaxation in our DFT code, 3 runs (180 to 278 atoms): 86 to 330 s each on 16 vCPUs (AMD EPYC).", "r²SCAN single point in our DFT code (180 atoms): 911 s on 16 vCPUs (AMD EPYC).", "r²SCAN single point in our DFT code, 2 runs (203 to 278 atoms): 144 to 216 s each on 16 vCPUs (AMD EPYC)."]}